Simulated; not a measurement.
{"formula": "Pd6Pt2Au3", "space_group": "P-1", "property": "orbital make-up of the electronic states", "method": {"name": "r²SCAN, with Löwdin's projections of the states", "program": "our DFT code", "known_error": "In our tests on 61 crystals, our DFT code and VASP agreed within 0.05 eV on a centre and 1 point on a share nine times in ten, but another choice of orbitals often changes a share by 10 to 60% of itself, and typically moves a centre by 0.1 eV, or by 0.3 for an early metal's d and 0.7 for a metal's p."}, "notes": ["Our DFT code projects the states on free atoms' orbitals, made orthogonal by Löwdin's method, and our own script averages over energy, so counts and shares are approximate.", "A shell's centre is the mean energy of the middle 80% of its filled states, over all its element's atoms, and its marks are the means around their 10% and 90% points. Its count includes its share of the bonds, so a formally empty shell has one too.", "Energies are from the Fermi level, and states are counted down to −12 eV. A shell may have gaps between its marks, so its centre is a mean and needn't be a level. Weight in a distant band can pull a mark far out, and the centre too.", "Densities of states are of both spins, and are converged to about 5%, except beside narrow peaks and in dips. Those at the Fermi level are averaged over about 0.1 eV, so beside a steep edge they take in its tail.", "The rest of the states lies in shells that aren't named, such as most elements' outer s, or in no orbital, as between the atoms. Most metals' empty p shells aren't projected on, so their neighbours' counts and shares take in part of that weight.", "These states are calculated without spin–orbit coupling, which would split Au 5d and Pt 5d.", "The remaining notes are on the crystal's structure and ground state.", "The magnetic orders were compared without spin–orbit coupling, which is strong on Pt, and can change which is lowest."], "caution": "The crystal's structure or ground state is in some doubt; see the notes after the results.", "structure": {"cell": {"a": 4.86, "b": 4.874, "c": 7.424, "alpha": 90.32, "beta": 96.28, "gamma": 99.4}, "sites": [["Pd", "2i", 0.0909, 0.1837, 0.3699], ["Pd", "2i", 0.2737, 0.5444, 0.0906], ["Pd", "2i", 0.3617, 0.7211, 0.4501], ["Pt", "2i", 0.1772, 0.3639, 0.7248], ["Au", "1a", 0, 0, 0], ["Au", "2i", 0.4528, 0.9067, 0.8114]], "relaxed_in": "r²SCAN", "starting_structure": "a calculated one from the Alexandria database"}, "values": {"filled_shells": {"Pd 4d": {"electrons_per_atom": 9.3, "centre_eV": -2.42, "lower_mark_eV": -4.9, "upper_mark_eV": -0.5}, "Pt 5d": {"electrons_per_atom": 9.0, "centre_eV": -2.72, "lower_mark_eV": -5.1, "upper_mark_eV": -0.5}, "Au 5d": {"electrons_per_atom": 9.7, "centre_eV": -4.08, "lower_mark_eV": -5.8, "upper_mark_eV": -1.4}}, "states_at_the_fermi_level_per_eV_per_atom": 1.0, "mean_states_per_eV_per_atom_in_ranges_from_the_fermi_level": {"−1.5 to 0 eV": 1.63, "−0.3 to 0 eV": 1.46, "0 to 0.3 eV": 0.83, "0 to 1.5 eV": 0.39}, "shares_at_the_fermi_level_percent": {"Pd 4d": 59, "Pt 5d": 26, "Au 5d": 7, "the rest": 8}, "states_at_the_fermi_level_per_eV_per_atom_of_its_element": {"Pd 4d": 1.09, "Pt 5d": 1.45, "Au 5d": 0.25}}, "ground_state": {"method": "r²SCAN", "program": "our DFT code", "energy_above_hull_meV_per_atom": 46, "magnetic_order": "ferromagnetic"}, "notes_on_the_results": {"notes": ["Within 1.5 eV of the Fermi level the density of states, per eV and atom and averaged over about 0.1 eV, is highest (1.82) at −0.45 eV. Within 1.5 eV of the Fermi level it is lowest (0.25) at +1.40 eV.", "The remaining notes are on the crystal's structure and ground state.", "DFT often gives a metal weak moments that the real one lacks, so this one's may not be real.", "Spin–orbit coupling takes the ground state's density of states at the Fermi level from 1.00 to 1.29 per eV per atom. So large a change may come from a sharp peak, and is then unreliable.", "Spin–orbit coupling takes the ground state's largest spin moment from 0.39 to 0.13 μB."]}, "run_times": {"this_property": ["Our DFT code, r²SCAN single point with density of states (11 atoms, 320 k-points, 1,764-point k-mesh for the density of states, spin-polarised): 4.4 min on 16 vCPUs (Intel Xeon)."]}}